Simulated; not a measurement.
{"formula": "La2FeN2", "space_group": "I4/mmm", "property": "band gap", "method": {"name": "HSE06, without phonons or spin–orbit coupling", "program": "dft", "known_error": "In our tests HSE06 left no gap in two magnets that are measured to have one of about 1 eV or more."}, "notes": ["The calculation keeps the crystal's symmetry, so it could miss a gap that needs orbitals or charges to order, or atoms to pair.", "The remaining notes are on the crystal's structure and ground state.", "r²SCAN can give a metal moments that are too large, or that the real one lacks, and can choose the wrong order.", "r²SCAN puts the magnetic metals Cr, Fe and Co too low in energy beside many of their compounds, so this crystal's energy above the hull may be too high."], "caution": "The crystal's structure or ground state is in some doubt; see the notes after the results.", "structure": {"cell": {"a": 3.795, "c": 12.226}, "sites": [["La", "4e", 0, 0, 0.3547], ["Fe", "2a", 0, 0, 0], ["N", "4e", 0, 0, 0.153]], "relaxed_in": "r²SCAN", "starting_structure": "a calculated one from the Alexandria database"}, "values": {"band_gap_eV": 0.0}, "ground_state": {"method": "r²SCAN", "program": "dft", "energy_above_hull_meV_per_atom": 26, "band_gap_eV": 0.0, "magnetic_order": "antiferromagnetic", "kind_of_order_is_decided_in_this_method": false}, "notes_on_the_results": {"notes": ["The remaining notes are on the crystal's structure and ground state.", "The magnetic order is undecided, since the lowest states are too close to rank with confidence."]}, "run_times": {"this_property": ["HSE06 single point with band energies, 2 runs (10 atoms, 147 k-points, bands at 9 k-points, spin-polarised): 33 to 44 s each on 16 vCPUs (AMD EPYC).", "PBEsol+U single point, 2 runs (10 atoms, 16 k-points, spin-polarised): 6 s each on 4 vCPUs (AMD EPYC).", "PBEsol+U search for the lowest filling of the orbitals (10 atoms, 16 k-points, spin-polarised, light settings): 30 s on 4 vCPUs (AMD EPYC).", "Together these used 23 vCPU-minutes."]}}